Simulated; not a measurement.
{"formula": "YAg", "space_group": "Pm-3m", "property": "relaxed structure and ground state", "method": {"name": "PBE+D3", "program": "dft", "in_general": "The crystal is relaxed with density functional theory in a plane-wave PAW code, using PBE+D3, with spin. That is PBE, a GGA functional, with the D3(BJ) correction for dispersion forces. DFT starts from a learned potential's guess (PET-MAD or PET-OMat) where that lies near the starting structure, and from the starting structure too where the guess goes far. A few collinear magnetic orders are tried wherever a moment survives, and the relaxation keeps the starting symmetry unless such an order lowers it. All this is at 0 K, for perfectly ordered crystals, without zero-point energy, spin–orbit coupling or a Hubbard U."}, "values": {"volume_Å3_per_atom": 23.16, "density_g_per_cm3": 7.05, "formation_energy_eV_per_atom": -0.335, "band_gap_eV": 0.0, "magnetic_order": "none"}, "structure": {"cell": {"a": 3.592}, "sites": [["Y", "1a", 0, 0, 0], ["Ag", "1b", 0.5, 0.5, 0.5]], "relaxed_in": "PBE+D3", "starting_structure": "a measured one from the Crystallography Open Database", "before_relaxation": {"space_group": "Pm-3m", "cell": {"a": 3.61}, "sites": [["Y", "1a", 0, 0, 0], ["Ag", "1b", 0.5, 0.5, 0.5]]}}, "measured": ["Measured at an unlisted temperature: a = 3.610 Å (IMD special report series 10, 303, 1964; COD 1509564). The relaxed volume is 1.5% smaller."], "notes_on_the_results": {"notes": ["Relaxed YAg: space group Pm-3m, 2 atoms in the primitive cell, 23.16 Å³ per atom, 7.05 g/cm³", "Neighbours: Y has 8 Ag at 3.11 Å and 6 Y at 3.59 Å. Ag has 8 Y at 3.11 Å and 6 Ag at 3.59 Å.", "Formation energy: −0.335 eV per atom, from hcp Y (space group P6_3/mmc) and fcc Ag (space group Fm-3m).", "Magnetism: no moments. No lower state came from starting with parallel or opposed spins.", "Band gap (PBE+D3): none, so it is a metal. The density of states at the Fermi level, averaged over about 0.1 eV, is 0.59 per eV per atom."]}, "run_times": {"this_calculation": ["PBE+D3 single point, 10 runs: from 1 s (2 atoms, 256 k-points, spin-polarised) to 12 s (4 atoms, 864 k-points, spin-polarised, light settings) on 4 vCPUs, summing to 31 s.", "PBE+D3 relaxation, 2 runs (2 atoms): 3 s (2,048 k-points, 5 steps) and 3 s (4,394 k-points, 2 steps) on 4 vCPUs (AMD EPYC).", "PBE+D3 single point with band energies (2 atoms, 11×11×11 k-mesh, bands at 176 k-points): 3 s on 4 vCPUs (Intel Xeon).", "s-dftd3, D3 dispersion energies at several volumes (2 atoms): 1 s on 4 vCPUs (AMD EPYC).", "Together these used 2.7 vCPU-minutes."]}}